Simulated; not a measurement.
{"formula": "ScPd2Zn3", "space_group": "P6/mmm", "property": "electric field gradients and quadrupole couplings", "method": {"name": "r²SCAN", "program": "our DFT code", "known_error": "In our tests on 74 crystals, 83 quadrupole couplings of various elements lay typically 10% from the measured ones, and within 25% four times in five, though small ones can be far off."}, "notes": ["The gradients are for atoms at rest. Vzz is the tensor's principal value of largest size. A coupling is the size of eQVzz/h, for the isotope's tabulated quadrupole moment Q (Stone, IAEA, INDC(NDS)-0833, 2021).", "The gradient at Pd is what is left of large parts that cancel. In our repeats of gradients over 0.3 × 10²¹ V/m² that passed our other checks, our DFT code's and VASP's sizes differed by over a quarter at 3 of 36 sites of Pd and 12 of 55 of Pt."], "caution": "Some of these results are doubtful; see the notes after them.", "structure": {"cell": {"a": 5.071, "c": 4.31}, "sites": [["Sc", "1a", 0, 0, 0], ["Pd", "2c", "1/3", "2/3", 0], ["Zn", "3g", 0.5, 0, 0.5]], "relaxed_in": "r²SCAN", "starting_structure": "a calculated one from the Alexandria database"}, "values": {"sites": {"Sc": {"Vzz_1e21_V_per_m2": 5.51, "asymmetry": 0.0, "Vzz_axis": "along c", "isotope": "45Sc", "quadrupole_coupling_size_MHz": 29.3, "highest_NQR_line_MHz": 6.28}, "Pd": {"Vzz_1e21_V_per_m2": 0.4, "asymmetry": 0.0, "isotope": "105Pd", "quadrupole_coupling_size_MHz": 6.41, "highest_NQR_line_MHz": 1.92}, "Zn": {"Vzz_1e21_V_per_m2": 6.38, "asymmetry": 0.56, "isotope": "67Zn", "quadrupole_coupling_size_MHz": 18.8, "highest_NQR_line_MHz": 5.35}}}, "ground_state": {"method": "r²SCAN", "program": "our DFT code", "energy_above_hull_meV_per_atom": 5, "magnetic_order": "none"}, "notes_on_the_results": {"notes": ["At Pd and Zn, a coarser mesh of k-points may change the gradient by up to a quarter, or by 0.04 × 10²¹ V/m² where it is small."]}, "run_times": {"this_property": ["Our DFT code, r²SCAN single point with electric field gradients, 2 runs (6 atoms): 20 s (2,535 k-points) and 31 s (4,864 k-points) on 4 vCPUs (AMD EPYC)."]}}